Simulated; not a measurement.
{"formula": "Y3Cr2N6", "space_group": "C2/m", "property": "magnetocrystalline anisotropy and orbital moments", "method": {"name": "r²SCAN with spin–orbit coupling, in the projected form, by second variation, summed by tetrahedra", "program": "dft", "known_error": "On 20 ferromagnetic metals in our tests, given their measured structures and orders, it had the measured easy direction for 16 and the anisotropy constant within a factor of two for 10, but another order can reverse its sign. r²SCAN has no unique form for spins that can tilt. On 60 random magnets with small cells, in the DFT code but with smearing, older PAW data and coarser k-meshes, the spin–orbit part in its multicollinear form, which we trust less, differed from the projected form's by a median of 21%, and had the other sign for 6. In the projected form, second variation came within 10% of self-consistent runs for 56 of the 58 of those that had both."}, "notes": ["An element's sites are numbered as they come in the structure.", "The remaining notes are on the crystal's structure and ground state.", "The crystal's structure is within 0.1 Å of space group Immm.", "r²SCAN can give a metal moments that are too large, or that the real one lacks, and can choose the wrong order."], "caution": "Some of these results are doubtful; see the notes after them.", "structure": {"cell": {"a": 19.123, "b": 3.612, "c": 3.894, "beta": 101.66}, "sites": [["Y", "2a", 0, 0, 0], ["Y", "4i", 0.1783, 0, 0.1812], ["Cr", "4i", 0.3971, 0, 0.3949], ["N", "4i", 0.08, 0, 0.5775], ["N", "4i", 0.3019, 0, 0.3072], ["N", "4i", 0.4108, 0, 0.9138]], "relaxed_in": "r²SCAN", "starting_structure": "a calculated one from the Alexandria database"}, "values": {"anisotropy_constant_MJ_per_m3": 0.13, "anisotropy_energy_meV_per_magnetic_atom": 0.054, "easy_axis": "b", "hard_axis": "[−0.04 0 1]", "direction_is_clear_of_the_k_point_error": true, "orbital_moments_μB": {"spins along b": {"Cr": -0.025, "N2": -0.002}, "spins along [0.54 0 1]": {"Cr": -0.023, "N2": 0.003}}}, "ground_state": {"method": "r²SCAN", "program": "dft", "energy_above_hull_meV_per_atom": 140, "magnetic_order": "antiferromagnetic"}, "notes_on_the_results": {"notes": ["In the calculated order, spins are parallel out to 3.61 Å, and opposed in all of the Cr–Cr pairs at 3.85 Å and in all at 3.89 Å. The real crystal's pattern can be another.", "Spin–orbit coupling is added to the collinear state by second variation. In r²SCAN the spin moments within atomic spheres are Cr ±1.04, N2 ±0.04, N1 ±0.12 μB.", "The easiest direction is b. Spins along [0.54 0 1] cost 0.054 meV per magnetic atom more, and along [−0.04 0 1], the hardest, 0.081. The barrier between the first two is K = 0.132 MJ/m³, to within about 0.011 from the k-points and how they are summed.", "In meV per magnetic atom, the energy along [0.54 0 1] less that along b is made of +0.045 from spin–orbit coupling in second variation with smearing, +0.009 from removing the smearing and +0.001 from the dipolar fields between the atoms (without a sample's shape). Half the change in each element's spin–orbit energy is Y +0.007, Cr +0.047, N −0.008. That splits what two elements cause together equally between them, and would add up to the first part if second order were exact.", "Orbital moments are means over a site's atoms, projected on orthogonalised (Löwdin) atomic orbitals, in second variation, and positive where parallel to the atom's spin.", "The dipolar part is summed over the spin density of the run without spin–orbit coupling. It leaves out each atom's field on itself, taking an atom to be all the points that lie nearest to it. With touching spheres as the atoms, it would be −0.001 meV per magnetic atom, in place of +0.001.", "In its projected form, r²SCAN sees the spin density only along the direction that is being tested, so a tilt of the spins away from that direction has no exchange field.", "The finest k-mesh has 1,600 points. The directions' energies are summed on it by tetrahedra, which have no smearing but converge more slowly with the k-mesh. The density, the spin and orbital moments and the elements' shares have a Gaussian smearing of 0.1 eV. The PAW data and the cutoff, of 561 eV, are the defaults of the DFT code.", "The anisotropy is for 0 K, and includes the dipolar energy. We haven't tested the orbital moments against measurements. The anisotropy belongs to the distorted crystal, and can be quite different in space group I4/mmm, with which the relaxation began.", "The remaining notes are on the crystal's structure and ground state.", "The crystal's relaxation began in space group I4/mmm with 11 atoms in the primitive cell, and didn't keep that symmetry.", "Against the structure on which the magnetic orders were first compared, the lowest one's relaxation strains the crystal by up to 3.8% and shifts atoms by up to 0.09 Å."]}, "run_times": {"this_property": ["r²SCAN single point (22 atoms, 200 k-points, spin-polarised): 35 s on 8 vCPUs (Intel Xeon).", "NumPy and SciPy, dipolar sum over the spin density: 6 s on 8 vCPUs (Intel Xeon).", "r²SCAN single point with force-theorem magnetic anisotropy, continued from the converged state (22 atoms, 200 k-points, 1,600-point k-mesh for the non-self-consistent bands, spin-polarised): 11 min on 8 vCPUs (Intel Xeon).", "Together these used 97 vCPU-minutes."]}}